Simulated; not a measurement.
{"formula": "NbF5", "space_group": "C2/m", "property": "relaxed structure and ground state", "method": {"name": "r²SCAN+D4", "program": "dft", "in_general": "The crystal is relaxed with density functional theory in a plane-wave PAW code, using r²SCAN+D4, with spin. That is r²SCAN, a meta-GGA functional, with the D4 correction for dispersion forces. DFT starts from a learned potential's guess (PET-MAD or PET-OMat) where that lies near the starting structure, and from the starting structure too where the guess goes far. A few collinear magnetic orders are tried wherever a moment survives, and the relaxation keeps the starting symmetry unless such an order lowers it. All this is at 0 K, for perfectly ordered crystals, without zero-point energy, spin–orbit coupling or a Hubbard U. D4 adds an attraction between pairs of atoms, whose strength goes by their elements, their numbers of neighbours and their estimated charges, and a term for triples. For many elements the pairs' strength can change abruptly with the number of neighbours, which put steps of up to 40 meV per atom in the energies of their measured crystals as we scaled the cells. Such steps turned up with Be, Na, Mg, K, Ca, Cr, Mn, Fe, Co, Ni, Rb, Sr, Tc, Ru, Pd, In, Sn, Cs, Ba, Eu, Re, Os, Tl and Pb, though seldom with some of them. Smaller ones, of up to about 7 meV per atom, also turned up with some of the other elements, most often Mo and W."}, "structure": {"cell": {"a": 9.482, "b": 14.311, "c": 4.955, "beta": 98.1}, "sites": [["Nb", "4g", 0, 0.2044, 0], ["Nb", "4i", 0.2614, 0, 0.7421], ["F", "4i", 0.1287, 0, 0.4296], ["F", "4i", 0.3442, 0, 0.1077], ["F", "8j", 0.1112, 0.1856, 0.3359], ["F", "8j", 0.1204, 0.2888, 0.873], ["F", "8j", 0.1228, 0.0961, 0.879], ["F", "8j", 0.1302, 0.403, 0.3546]], "relaxed_in": "r²SCAN+D4", "starting_structure": "a calculated one from the Materials Project", "before_relaxation": {"space_group": "C2/m", "cell": {"a": 9.51, "b": 14.378, "c": 4.941, "beta": 98.57}, "sites": [["Nb", "4g", 0, 0.2051, 0], ["Nb", "4i", 0.2626, 0, 0.7419], ["F", "4i", 0.1276, 0, 0.4227], ["F", "4i", 0.3468, 0, 0.1153], ["F", "8j", 0.1129, 0.1861, 0.3434], ["F", "8j", 0.122, 0.2904, 0.873], ["F", "8j", 0.1235, 0.0963, 0.8799], ["F", "8j", 0.1273, 0.4021, 0.3538]]}}, "values": {"volume_Å3_per_atom": 13.87, "density_g_per_cm3": 3.75, "formation_energy_eV_per_atom": -3.356, "band_gap_eV": 5.54, "least_direct_gap_eV": 5.56, "magnetic_order": "none"}, "notes_on_the_results": {"notes": ["Relaxed NbF₅: space group C2/m, 24 atoms in the primitive cell, 13.87 Å³ per atom, 3.75 g/cm³", "Neighbours: Nb1 and Nb2 have 6 F at 1.83 to 2.08 Å [NbF₆ octahedron, uneven bonds, angles 83 to 99°]. F1, F2, F3, F4 and F6 have 1 Nb at 1.83 to 1.87 Å. F5 has 2 Nb at 2.08 Å (173° apart).", "The strongest bonds, judged by their lengths, form separate Nb₄F₂₀ groups, and the shortest contact between those is F–F at 2.63 Å.", "Formation energy: −3.356 eV per atom, from bcc Nb (space group Im-3m) and F₂ molecules.", "Magnetism: no moments survive from a start with parallel spins.", "Band gap (r²SCAN+D4): 5.54 eV, indirect, from Γ to the zone-boundary point k = (0, 1, 0). The least direct gap is 5.56 eV, at a point near k = (0.18, 1, 0.28). Here k is in the reciprocal axes of the conventional cell."]}, "run_times": {"this_calculation": ["r²SCAN+D4 single point (24 atoms, 36 k-points, spin-polarised): 9 s on 16 vCPUs (AMD EPYC).", "r²SCAN+D4 relaxation, 2 runs (24 atoms): 13 s (36 k-points, 8 steps) and 13 s (128 k-points, 2 steps) on 16 vCPUs (Intel Xeon).", "r²SCAN+D4 single point with band energies, 3 runs (24 atoms, 36 k-points): from 5 s (bands at 27 k-points) to 6 s (bands at 42 k-points) on 16 vCPUs (AMD EPYC), summing to 17 s.", "Together these used 14 vCPU-minutes."]}}